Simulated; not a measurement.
{"formula": "Ac3AuO6", "space_group": "P2/m", "property": "refractive index and optical absorption", "method": {"name": "r²SCAN by independent particles, moved to HSE06's gap, without excitons, local fields, phonons or spin–orbit coupling", "program": "dft", "known_error": "In our tests on 54 crystals with direct gaps over 1.2 eV, it missed the refractive index measured below the gap by 3% on average, while Abbe numbers were about a quarter too high, and absorption near the edge was often only half the measured."}, "notes": ["If p, d or f levels of Au form a band edge, spin–orbit coupling mixes them, which can brighten a weak or forbidden transition, though not one that parity forbids, and can shrink the spread between polarisations.", "If this gap lies between the filled and the empty d levels of Au, excitations within that shell can absorb light far below it.", "The onsets share the error of HSE06's gap. In our one test on a compound with trivalent Cu, Ag or Au, the mixed-valent AgO, HSE06's gap was a few tenths of an eV narrower than the measured one, though it often overstates other metals' gaps between d levels.", "Coordinates of k are in the reciprocal axes of the conventional cell.", "The remaining notes are on the crystal's structure and ground state.", "In our tests on compounds of Rh, Ir, Pd, Pt or Au with oxygen or a halogen, the gap in r²SCAN was typically 30 to 50% narrower than HSE06's, which may itself be too wide."], "caution": "Some of these results are doubtful; see the notes after them.", "values": {"refractive_index_at_long_wavelengths": 2.09, "electronic_permittivity": 4.38, "refractive_index_at_589_nm": 2.15, "refractive_index_at_589_nm_by_polarisation": {"at 42° from a": 2.0, "at 28° from c": 2.21, "along b": 2.23}, "birefringence_at_long_wavelengths": 0.202, "birefringence_at_589_nm": 0.237, "abbe_number": 26, "onset_of_direct_absorption_at_1_per_μm_eV": 3.65, "onset_above_band_gap_eV": 0.32, "onset_of_direct_absorption_at_10_per_μm_eV": 4.26, "direct_absorption_at_589_nm_per_μm": 0, "efficiency_of_an_ideal_solar_cell_0.5_μm_thick_by_direct_absorption_percent": 0.8}, "structure": {"cell": {"a": 4.155, "b": 5.884, "c": 7.173, "beta": 104.05}, "sites": [["Au", "1a", 0, 0, 0], ["Ac", "1c", 0, 0, 0.5], ["Ac", "2n", 0.3874, 0.5, 0.2218], ["O", "2l", 0.5, 0.2546, 0.5], ["O", "4o", 0.1337, 0.2459, 0.8375]], "relaxed_in": "r²SCAN", "starting_structure": "a guess, made by putting other elements into another crystal's structure, and relaxing or resizing it with learned potentials"}, "ground_state": {"method": "r²SCAN", "program": "dft", "energy_above_hull_meV_per_atom": 0, "magnetic_order": "none"}, "notes_on_the_results": {"notes": ["Every transition is moved up by 1.18 eV, which makes the least direct gap 3.35 eV, as in HSE06. The band gap in HSE06 is 3.32 eV, and without phonons nothing is absorbed between the two.", "The transition across r²SCAN's least direct gap, at the zone-boundary point k = (0, 0.5, 0.5), is forbidden or nearly so: its Kane energy 2|p|²/m is under 0.01 eV. The first transition at that point whose mean Kane energy is 1 eV or more lies 1.59 eV higher.", "Some polarisation reaches 1 per μm at 3.60 eV, and at 4.10 eV all of them do, a spread of 0.50 eV. The first polarisation lies along b and the last at 37° from c, 90° apart.", "Up to 10 eV, the mean ε₂, smoothed by 0.1 eV, has a peak of 5.0 at 6.5 eV.", "Spin–orbit coupling, which is left out, narrows the least direct gap by 0.05 eV, and may move the onsets by as much.", "In hindsight, the test on AgO probably shows no error of HSE06's.", "The remaining notes are on the crystal's structure and ground state.", "The crystal's relaxation began in space group P-1 with 10 atoms in the primitive cell, and ended within 0.03 Å of the higher symmetry of space group P2/m."]}, "run_times": {"this_property": ["HSE06 single point with band energies (10 atoms, 64 k-points, bands at 1 k-point): 22 s on 16 vCPUs (AMD EPYC).", "r²SCAN single point with independent-particle optics, 2 runs (10 atoms, 90 k-points): 23 s (1 k-point for the optics, 52 empty bands) and 16 min (71 empty bands, k·p interpolation between the k-points) on 4 vCPUs (AMD EPYC).", "Together these used 73 vCPU-minutes."]}}